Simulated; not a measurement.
{"formula": "ZnInGaTe3S", "space_group": "P1", "property": "Raman spectrum", "method": {"name": "harmonic modes at Γ, from force constants by displacements in r²SCAN+rVV10, and Born charges and Raman tensors by perturbation theory in r²SCAN, with Placzek's formula for a powder's areas at 532 nm and 300 K, off resonance", "program": "The DFT code, with our own scripts for the modes, their symmetries and their areas", "known_error": "In our tests on 40 insulators, half of 110 measured Raman lines were met within 1.4%, and nine in ten within 7%; the line of largest area was the one that is measured strongest in 8 of 10 crystals (whose spectra we took from memory), and no efficiency was set against a measured one."}, "notes": ["Strongest means of largest area. Widths aren't calculated, and a narrow line may stand taller.", "Only a few kinds of bond are examined in naming a mode's motion, so it may also stretch others.", "Stability away from Γ wasn't calculated.", "The values leave out spin–orbit coupling.", "The remaining notes are on the crystal's structure and ground state.", "The gap in r²SCAN+rVV10 is typically 20 to 30% too narrow, by our tests.", "With spin–orbit coupling a gap in r²SCAN+rVV10 is usually too narrow, so it needn't be nearer the real one than the gap without."], "caution": "Some of these results are doubtful; see the notes after them.", "structure": {"cell": {"a": 5.995, "b": 6.001, "c": 7.109, "alpha": 113.42, "beta": 114.85, "gamma": 91.76}, "sites": [["Zn", "1a", 0, 0, 0], ["In", "1a", 0.4643, 0.4659, 0.9935], ["Ga", "1a", 0.6971, 0.2379, 0.473], ["Te", "1a", 0.0894, 0.6189, 0.7099], ["Te", "1a", 0.581, 0.062, 0.7119], ["Te", "1a", 0.8795, 0.8778, 0.2706], ["S", "1a", 0.3517, 0.3422, 0.2478]], "relaxed_in": "r²SCAN+rVV10", "starting_structure": "a calculated one from the Open Quantum Materials Database"}, "values": {"lines_allowed_by_symmetry": 18, "strongest_line_cm-1": 100, "strongest_line_percent_of_area": 31, "strongest_line_efficiency_1e-9_per_cm_per_sr": 5700, "total_efficiency_1e-9_per_cm_per_sr": 18000, "lines": [{"frequency_cm-1": 58, "symmetry": "A", "area_percent_of_strongest": 30, "kinetic_energy_and_motion": "Te 60%, In 23%"}, {"frequency_cm-1": 66, "symmetry": "A", "area_percent_of_strongest": 25, "kinetic_energy_and_motion": "Te 59%, In 17%"}, {"frequency_cm-1": 70, "symmetry": "A", "area_percent_of_strongest": 8, "kinetic_energy_and_motion": "Te 42%, In 30%, Zn 23%"}, {"frequency_cm-1": 78, "symmetry": "A", "area_percent_of_strongest": 14, "kinetic_energy_and_motion": "Te 52%, Zn 19%, In 18%"}, {"frequency_cm-1": 86, "symmetry": "A", "area_percent_of_strongest": 6, "kinetic_energy_and_motion": "Te 41%, Zn 25%"}, {"frequency_cm-1": 100, "symmetry": "A", "area_percent_of_strongest": 100, "kinetic_energy_and_motion": "Te 80%, Ga 17%"}, {"frequency_cm-1": 136, "symmetry": "A", "area_percent_of_strongest": 51, "kinetic_energy_and_motion": "S 31%, Te 31%, Zn 17%"}, {"frequency_cm-1": 146, "symmetry": "A", "area_percent_of_strongest": 39, "kinetic_energy_and_motion": "Te 75%"}, {"frequency_cm-1": 160, "symmetry": "A", "area_percent_of_strongest": 10, "kinetic_energy_and_motion": "Te 58%, Zn 23%"}, {"frequency_cm-1": 164, "symmetry": "A", "area_percent_of_strongest": 7, "kinetic_energy_and_motion": "Zn 42%, Te 39%"}, {"frequency_cm-1": 172, "symmetry": "A", "area_percent_of_strongest": 5, "kinetic_energy_and_motion": "Te 50%, In 42%"}, {"frequency_cm-1": 175, "symmetry": "A", "area_percent_of_strongest": 4, "kinetic_energy_and_motion": "Te 35%, In 35%, Zn 24%"}, {"frequency_cm-1": 179, "symmetry": "A", "area_percent_of_strongest": 6, "kinetic_energy_and_motion": "Te 52%, Zn 36%"}, {"frequency_cm-1": 189, "symmetry": "A", "area_percent_of_strongest": 2, "kinetic_energy_and_motion": "Ga 63%, Te 26%"}, {"frequency_cm-1": 214, "symmetry": "A", "area_percent_of_strongest": "<1", "kinetic_energy_and_motion": "Ga 73%, Te 26%"}, {"frequency_cm-1": 235, "symmetry": "A", "area_percent_of_strongest": 5, "kinetic_energy_and_motion": "S 52%, Zn 21%, Ga 16%"}, {"frequency_cm-1": 292, "symmetry": "A", "area_percent_of_strongest": 6, "kinetic_energy_and_motion": "S 85%"}, {"frequency_cm-1": 313, "symmetry": "A", "area_percent_of_strongest": 2, "kinetic_energy_and_motion": "S 79%, Ga 20%; stretches Ga–S"}], "optical_modes_by_where_symmetry_allows_them": {"Raman and infrared": "18A"}, "mean_electronic_permittivity": 8.03}, "ground_state": {"method": "r²SCAN+rVV10", "program": "dft", "energy_above_hull_meV_per_atom": 39, "magnetic_order": "none"}, "notes_on_the_results": {"notes": ["In the vibration at 100 cm⁻¹, with the largest move of an atom taken as 0.1 Å, the first-order changes of length include +0.03 Å for Ga–S (2.31 Å long), +0.02 Å for Ga–Te (2.62 to 2.63 Å long), 0.00 to +0.04 Å for Zn–Te (2.64 to 2.65 Å long) and 0.00 to +0.02 Å for In–Te (2.78 to 2.80 Å long).", "For the three strongest lines, the sites with at least 15% of the kinetic energy are: Te2 (41%), Te1 (38%) and Ga (17%) in the A line at 100 cm⁻¹; S (31%), Te3 (22%), Zn (17%) and Ga (15%) in the A line at 136 cm⁻¹; Te3 (30%), Te2 (23%) and Te1 (22%) in the A line at 146 cm⁻¹. An element's sites are numbered in the structure's order.", "With a least direct gap of only 1.52 eV in r²SCAN+rVV10, the Raman strengths are rough, and in our test a gap of 1.2 eV gave ZnO the wrong strongest line. They grow fast as a gap narrows, so any error in the gap shows in them, and a laser of 2.33 eV that is near the real gap, or above it, gives other strengths, by resonance.", "Polar modes are given at their transverse frequencies, with only the Raman area that is scattered within about 15 cm⁻¹ of those. Their longitudinal and oblique waves scatter at other frequencies, up to 333 cm⁻¹, and are left out of the lines, the total and the shares."]}, "run_times": {"this_property": ["r²SCAN+rVV10 finite-difference Γ-point phonons with their ground state (7 atoms, 96 k-points): 2.3 min on 16 vCPUs (AMD EPYC).", "r²SCAN DFPT permittivity and Born charges with their ground state (7 atoms, 96 k-points, 294-point k-mesh for the density and further k-points of its own for the field's response): 78 s on 16 vCPUs (AMD EPYC).", "r²SCAN DFPT Raman tensors and χ⁽²⁾ with their ground state (7 atoms, 4×4×4 k-mesh, 448-point k-mesh for the density and further k-points of its own for the field's response): 18 min on 16 vCPUs (Intel Xeon).", "Together these used 5.8 vCPU-hours."]}}